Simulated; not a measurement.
{"formula": "RbErBeSe3", "space_group": "Cmcm", "property": "Bader charges", "method": {"name": "r²SCAN+rVV10, with Bader's analysis of the density", "program": "our DFT code", "known_error": "In our tests on ten compounds of lanthanides with 4f in the core, our DFT code's charge on the lanthanide was 0.03 to 0.08 e higher than VASP's, and no other element's differed by more."}, "notes": ["A Bader charge is not an oxidation state: in a salt it's usually smaller, and in an alloy it also counts how the atoms share the space.", "Our own script averages the atoms' charges, and gives any maximum of the density on a bond between two like atoms of a non-metal or metalloid to those atoms.", "The remaining notes are on the crystal's structure and ground state.", "Er is calculated as trivalent, with its 4f electrons held in the core, so their moment and levels are left out. Its PAW file is pslibrary's, regenerated with an added f projector that was set by agreement with VASP.", "The gap in r²SCAN+rVV10 is usually too narrow, but the 4f levels that are left out, above all Pr's and Tb's, can really lie inside a wide gap, and make the real one narrower still."], "structure": {"cell": {"a": 3.979, "b": 14.991, "c": 10.656}, "sites": [["Rb", "4c", 0, 0.2611, 0.25], ["Er", "4a", 0, 0, 0], ["Be", "4c", 0, 0.5417, 0.25], ["Se", "4c", 0, 0.9476, 0.25], ["Se", "8f", 0, 0.379, 0.5737]], "relaxed_in": "r²SCAN+rVV10", "starting_structure": "a calculated one from the Open Quantum Materials Database"}, "values": {"mean_charges_e": {"Rb": 0.82, "Er": 1.89, "Be": 1.62, "Se": -1.45}, "mean_basin_volumes_Å3": {"Rb": 27.8, "Er": 15.0, "Be": 2.6, "Se": 37.8}}, "ground_state": {"method": "r²SCAN+rVV10", "program": "our DFT code", "energy_above_hull_meV_per_atom": 26, "magnetic_order_without_4f_moments": "none"}, "run_times": {"this_property": ["Our DFT code, r²SCAN+rVV10 single point with Bader charges (12 atoms, 144 k-points): 28 s on 4 vCPUs (AMD EPYC)."]}}